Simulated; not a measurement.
{"what": "Modifying a surface, as before an etch: added S, on bare Mo(211)", "coverage": "6 S atoms in the cell, which is 6.2 per nm², or 3/4 for each (1×1) cell of the unreconstructed face", "series": "The coverage changes, through 1, 2, 4, 6, 8, 12 and 16 in the cell.", "method": "Plane-wave PAW DFT in our DFT code, with a smooth cutoff centred on 570 eV, a shifted 3×4 mesh, a dipole correction, and Gaussian smearing of 0.2 eV, extrapolated to zero. Slabs and gases were relaxed in r²SCAN+rVV10. RPBE and rev-vdW-DF2 are single points on the r²SCAN+rVV10 structures and lattice, and of those only rev-vdW-DF2 has dispersion. The cell keeps the untreated lattice, so a modified layer can be strained. Energies have no zero-point, thermal or spin–orbit terms, and none is a barrier. Each slab's energy had a search for lower electronic states, spin-polarised ones included. Each gas is the lowest of a few shapes, in each functional's own lowest spin, which needn't be the measured ground state.", "starting_surface": "Mo₆₄, over 96.8 Å². The slab was cut from the bulk crystal, with 8 atomic layers. The lowest 3 are held at the bulk's places.", "search": "Basin hopping with short anneals, on the learned potentials PET-MAD-XS and PET-MAD-S (1.6), which have no spin, tried 7,114 structures, with the added atoms on the surface, in its bonds and beneath it. The lowest structures at a lower coverage (repeated at other sites) were also tried here, first on a learned potential. The surface's own atoms could move, but none was added or lost. A structure didn't count if a molecule had come off, if two like added atoms had bonded, if one lay among the held atoms, or if it stood over 6 Å above the starting top. DFT calculated 10 of them and relaxed 7, with PET-MAD-S choosing the optimiser's steps. 6 others went uncalculated, for want of time. The lowest in this cell needn't be the real surface's form, nor one that it can reach.", "known_errors": "This kind's check against measurements passed for structures, and missed for energies and levels. In r²SCAN+rVV10, 25 bond lengths of adatoms on metals, Si and Ge were off by a mean 1.3% (0.03 Å), and the commonest site was right in all 30 layers, though for I on Ni(100) the lowest structure was a rebuilt one, and not the measured overlayer. It overbound H, O, Cl and I on metals by a mean 12% of the bond to the free atom (0.41 eV in 14 cases, against a mark of 8%), and by 28% in the four with a halogen. On those 14, rev-vdW-DF2 erred by 12% and RPBE by 5%. They take the lowest calculated coverage, which can be below the measured one. In r²SCAN+rVV10, eight changes of a work function, ionisation energy or electron affinity were off by a mean 38% (0.51 eV, against a mark of 25%), and 11 of 12 measured signs were right. The largest error was 87% (2.6 eV), for O on diamond, where the search found a rebuilt layer that the real surface needn't have. Against nine measured enthalpies of reactions among main-group gases, the bare electronic energies were off by a mean 2% (0.16 eV) in r²SCAN+rVV10, 8% in RPBE, 5% in rev-vdW-DF2 and 2% in HSE06. Against four of tungsten's fluorides, which also lack spin–orbit coupling, r²SCAN+rVV10 overbound by a mean 7% (0.9 eV). Removal energies haven't been checked against measurements, and aren't etch rates. They can jump by several eV between coverages, with how well the hole heals. Of about 1,600 whose remaining atoms another calculation also reached, a fifth were over 10% lower with the rest in its lowest known form. RPBE's removal energies can be far below the others'. In one test each on Si, TiN and HfO₂, relaxing the slabs in RPBE at its own volume raised them by 1, 5 and 19% (up to 0.65 eV), which closed under a fifth of that difference. A second search, twice as hard and from another seed, ended over 0.05 eV a cell above or below the first in 3 of 78 plain overlayers, and in 33 of 76 rebuilt layers. Those 33 differed by a median 3% of the mean reaction energy (0.04 eV), and four by over 10%. On the same structures and one k-point, VASP differed from our DFT code by a mean 0.7% in both 173 reaction energies (0.01 eV) and 100 removal energies (0.03 eV).", "doubts": ["Some of these results are doubtful; see the notes after them."], "lowest_structure_in_r²SCAN+rVV10": "The added atoms lie on the surface, and break none of its back bonds.", "reaction_energies_eV (negative is downhill)": [{"reaction": "1/2 S₂(g) → S(surface)", "mean_from_the_starting_surface": {"r²SCAN+rVV10": -3.7, "RPBE": -2.97, "rev-vdW-DF2": -3.52}, "methods_on_its_sign": "they agree", "mean_from_4_to_6_in_the_cell": {"r²SCAN+rVV10": -3.45, "RPBE": -2.71, "rev-vdW-DF2": -3.29}}, {"reaction": "S(g) → S(surface)", "mean_from_the_starting_surface": {"r²SCAN+rVV10": -6.13, "RPBE": -5.31, "rev-vdW-DF2": -5.98}, "methods_on_its_sign": "they agree"}, {"reaction": "H₂S(g) → S(surface) + H₂(g)", "mean_from_the_starting_surface": {"r²SCAN+rVV10": -2.88, "RPBE": -2.2, "rev-vdW-DF2": -2.75}, "methods_on_its_sign": "they agree"}], "taking_off_an_atom": {"about": "The energy to take one atom of the surface into the gas, alone or with ligands from within 5 Å. PET-MAD-S ranked up to 12 unlike atoms that have enough within that reach, mostly with only their own and the nearest others, and DFT relaxed what the easiest of those left behind. That had no further search, so each value is an upper bound on its reaction's energy in this cell. A lone atom was taken from a modified site. Bonds and moves are net changes, since a like atom can drop into the hole. Only these products were tried.", "from_this_surface": [{"leaves_as": "Mo(g)", "its_unpaired_electrons_in_r²SCAN+rVV10": 6, "energy_eV": {"r²SCAN+rVV10": 6.38, "RPBE": 5.86, "rev-vdW-DF2": 7.12}, "methods_on_the_sign": "they agree", "bonds_cut": {"Mo–Mo": 5, "Mo–S": 1}, "net_bonds_gained_by_the_rest": {"Mo–S": 1}, "atoms_tried": 7, "largest_move_of_the_rest_Å": 1.12, "doubts": ["Some of these results are doubtful; see the notes after them."], "notes_on_the_results": {"doubts": ["It's magnetic in r²SCAN+rVV10 (1.2 μB over all atoms) but hardly or not at all in RPBE, so that may be r²SCAN's known excess of magnetism."]}}], "from_the_starting_surface": [{"leaves_as": "Mo(g)", "its_unpaired_electrons_in_r²SCAN+rVV10": 6, "energy_eV": {"r²SCAN+rVV10": 7.0, "RPBE": 6.47, "rev-vdW-DF2": 7.65}, "methods_on_the_sign": "they agree", "bonds_cut": {"Mo–Mo": 5}, "atoms_tried": 3, "largest_move_of_the_rest_Å": 0.06, "doubts": ["Some of these results are doubtful; see the notes after them."], "notes_on_the_results": {"doubts": ["It's magnetic in r²SCAN+rVV10 (1.6 μB over all atoms) but hardly or not at all in RPBE, so that may be r²SCAN's known excess of magnetism.", "In r²SCAN+rVV10 the program warned of: unconfirmed state.", "In RPBE the program warned of: unconfirmed state.", "In rev-vdW-DF2 the program warned of: unconfirmed state."]}}]}, "the_modified_layer": {"about": "All in r²SCAN+rVV10, as means over each group. For the surface's own atoms, two numbers are the values before and after the modification. Bonds are judged by distance. A back bond joins two of the starting surface's atoms, other than H and terminal groups, and counts as broken once it's 25% longer or another atom has gone into it. ICOHP (more negative for a stronger covalent bond, and not a bond energy) and the bond order ICOBI come from our DFT code's own, still provisional projection, and compare only between bonds of the same elements. Bader's charges are left out where their basins are in doubt. Löwdin's depend on the projection, and show only trends.", "added_atoms": [{"atoms": "4 S, bonded to 4 Mo", "height_over_those_Å": 1.52, "Bader_charge_e": -0.92, "Löwdin_charge_e": -0.29, "S–Mo": {"length_Å": 2.485, "range_Å": [2.41, 2.59], "ICOHP_eV": -2.66, "ICOBI": 0.42}}, {"atoms": "2 S, bonded to 3 Mo", "height_over_those_Å": 1.66, "Bader_charge_e": -0.9, "Löwdin_charge_e": -0.41, "S–Mo": {"length_Å": 2.454, "range_Å": [2.39, 2.49], "ICOHP_eV": -3.03, "ICOBI": 0.52}}], "lowest_and_highest_added_atom_over_the_starting_top_Å": [1.04, 1.38], "mean_distance_to_the_nearest_like_added_atom_Å": {"S": 3.43}, "the_surface's_atoms": [{"atoms": "10 Mo, bonded to 1 S of the added atoms", "rise_Å": 0.01, "Bader_charge_e": [-0.03, 0.28], "change_of_Löwdin_charge_e": 0.15, "back_bonds_an_atom": {"before": 6.2, "kept": 6.2}, "kept_back_bonds": {"to": "Mo", "length_Å": [2.685, 2.697], "ICOHP_eV": [-2.28, -2.1], "ICOBI": [0.619, 0.551]}}, {"atoms": "6 Mo, bonded to 2 S of the added atoms", "rise_Å": 0.11, "Bader_charge_e": [-0.09, 0.34], "change_of_Löwdin_charge_e": 0.16, "back_bonds_an_atom": {"before": 5.7, "kept": 5.7}, "kept_back_bonds": {"to": "Mo", "length_Å": [2.669, 2.73], "ICOHP_eV": [-2.4, -2.02], "ICOBI": [0.668, 0.527]}}], "broken_back_bonds_in_the_cell": 0, "the_cell's_net_and_summed_absolute_moments_μB": {"before": [0.0, 1.5], "after": [0.44, 0.8], "note": "0.8 of that last sum lies on the held atoms at the slab's back, and not in the modified layer."}}, "levels_eV": {"work_function_before_and_after": {"r²SCAN+rVV10": [4.2, 4.74], "RPBE": [3.93, 4.52], "rev-vdW-DF2": [4.35, 4.86]}, "its_change": {"r²SCAN+rVV10": 0.54, "RPBE": 0.59, "rev-vdW-DF2": 0.51}}, "other_structures": {"others_that_r²SCAN+rVV10_relaxed_to_within_0.01_to_0.2_eV_a_cell": 4, "some_with_other_sites_or_bonds (which needn't be the next lowest)": [{"r²SCAN+rVV10_energy_above_this_one_eV_a_cell": 0.02, "added_atoms": "4 S bonded to 3 Mo; 2 S bonded to 4 Mo. Broken bonds of the surface's own: 0."}, {"r²SCAN+rVV10_energy_above_this_one_eV_a_cell": 0.91, "added_atoms": "3 S bonded to 3 Mo; 3 S bonded to 4 Mo. Broken bonds of the surface's own: 4. New ones: 4."}]}, "structure": {"about": "Relaxed in r²SCAN+rVV10, in Cartesian Å, and without its 32 deepest atoms.", "cell": [[10.891, 0.0, 0.0], [0.0, 8.893, 0.0], [0.0, 0.0, 28.0]], "added": ["S 4.77 2.89 12.16", "S 4.77 7.34 12.16", "S 8.41 2.27 11.83", "S 8.41 6.72 11.83", "S 0.81 6.74 11.82", "S 0.81 2.29 11.82"], "others": ["Mo 0.97 0.07 10.89", "Mo 0.97 4.51 10.89", "Mo 8.90 0.05 10.86", "Mo 8.90 4.50 10.86", "Mo 6.32 4.32 10.85", "Mo 6.32 8.76 10.85", "Mo 3.54 0.03 10.85", "Mo 3.54 4.47 10.85", "Mo 10.04 2.26 9.83", "Mo 10.04 6.70 9.83", "Mo 4.57 6.62 9.78", "Mo 4.57 2.17 9.78", "Mo 7.28 6.67 9.64", "Mo 7.28 2.22 9.64", "Mo 1.91 6.70 9.61", "Mo 1.91 2.25 9.61", "Mo 0.04 4.46 8.44", "Mo 0.04 0.02 8.44", "Mo 5.51 4.44 8.42", "Mo 5.51 8.88 8.42", "Mo 8.25 0.00 8.41", "Mo 8.25 4.45 8.41", "Mo 2.79 4.44 8.40", "Mo 2.79 8.89 8.40", "Mo 0.92 2.23 7.17", "Mo 0.92 6.67 7.17", "Mo 9.10 6.68 7.17", "Mo 9.10 2.23 7.17", "Mo 6.36 6.66 7.13", "Mo 6.36 2.21 7.13", "Mo 3.67 6.66 7.12", "Mo 3.67 2.21 7.12"]}, "notes_on_the_results": {"doubts": ["It's magnetic in r²SCAN+rVV10 (0.8 μB over all atoms) but hardly or not at all in RPBE, so that may be r²SCAN's known excess of magnetism.", "Of the starting surface: It's magnetic in r²SCAN+rVV10 (1.5 μB over all atoms) but hardly or not at all in RPBE, so that may be r²SCAN's known excess of magnetism."]}, "run_times": ["r²SCAN+rVV10 relaxation of the starting surface in our DFT code, with other functionals' single points (64 atoms): 2,673 s on 32 vCPUs (AMD EPYC).", "r²SCAN+rVV10 relaxations of a gas in our DFT code, with other functionals' single points, 5 runs (1 to 3 atoms): 29 to 924 s each on 8 vCPUs (AMD EPYC).", "relaxations with the treatment undone, on the learned potential PET-MAD-S (1.6): 21 s on 32 vCPUs (Intel Xeon).", "r²SCAN+rVV10 relaxations of the surfaces that products leave behind, in our DFT code, with other functionals' single points, 2 runs (63 to 69 atoms): 2,198 to 5,155 s each on 32 vCPUs (AMD EPYC, Intel Xeon).", "basin hopping on the learned potentials PET-MAD-XS and PET-MAD-S (1.6), 2 runs (70 atoms): 694 to 767 s each on 16 vCPUs (AMD EPYC, Intel Xeon).", "r²SCAN+rVV10 relaxations of a coverage's candidates in our DFT code, with other functionals' single points (70 atoms): 19,683 s on 32 vCPUs (AMD EPYC).", "relaxations with a learned potential, and not DFT (70 atoms): 1 s on one shared H100."]}